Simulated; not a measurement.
{"formula": "Ca3Mg4Cu2", "space_group": "C2/m", "property": "orbital make-up of the electronic states", "method": {"name": "r²SCAN, with Löwdin's projections of the states", "program": "our DFT code", "known_error": "In our tests on 61 crystals, our DFT code and VASP agreed within 0.05 eV on a centre and 1 point on a share nine times in ten, but another choice of orbitals often changes a share by 10 to 60% of itself, and typically moves a centre by 0.1 eV, or by 0.3 for an early metal's d and 0.7 for a metal's p."}, "notes": ["Our DFT code projects the states on free atoms' orbitals, made orthogonal by Löwdin's method, and our own script averages over energy, so counts and shares are approximate.", "A shell's centre is the mean energy of the middle 80% of its filled states, over all its element's atoms, and its marks are the means around their 10% and 90% points. Its count includes its share of the bonds, so a formally empty shell has one too.", "Energies are from the Fermi level, and states are counted down to −12 eV. A shell may have gaps between its marks, so its centre is a mean and needn't be a level. Weight in a distant band can pull a mark far out, and the centre too.", "Densities of states are of both spins, and are converged to about 5%, except beside narrow peaks and in dips. Those at the Fermi level are averaged over about 0.1 eV, so beside a steep edge they take in its tail.", "The empty d shell of Ca is projected on for the shares, and not for the counts.", "The d shell of Ca is wide enough to take in part of the neighbours' states, so its weight at the Fermi level can be too high."], "caution": "Some of these results are doubtful; see the notes after them.", "structure": {"cell": {"a": 16.093, "b": 3.86, "c": 7.492, "beta": 95.62}, "sites": [["Ca", "2a", 0, 0, 0], ["Ca", "4i", 0.1567, 0, 0.36], ["Mg", "4i", 0.1996, 0, 0.8552], ["Mg", "4i", 0.4424, 0, 0.3244], ["Cu", "4i", 0.3643, 0, 0.9545]], "relaxed_in": "r²SCAN", "starting_structure": "a calculated one from the Alexandria database"}, "values": {"filled_shells": {"Cu 3d": {"electrons_per_atom": 9.9, "centre_eV": -3.13, "lower_mark_eV": -3.4, "upper_mark_eV": -2.9}}, "states_at_the_fermi_level_per_eV_per_atom": 0.61, "mean_states_per_eV_per_atom_in_ranges_from_the_fermi_level": {"−1.5 to 0 eV": 0.45, "−0.3 to 0 eV": 0.52, "0 to 0.3 eV": 0.64, "0 to 1.5 eV": 0.61}, "shares_at_the_fermi_level_percent": {"Ca 3d": 41, "Cu 3d": 2, "the rest": 57}, "states_at_the_fermi_level_per_eV_per_atom_of_its_element": {"Ca 3d": 0.75, "Cu 3d": 0.05}}, "ground_state": {"method": "r²SCAN", "program": "our DFT code", "energy_above_hull_meV_per_atom": 117, "magnetic_order": "none"}, "notes_on_the_results": {"notes": ["Within 1.5 eV of the Fermi level the density of states, per eV and atom and averaged over about 0.1 eV, is highest (0.77) at +1.45 eV. Within 1.5 eV of the Fermi level it is lowest (0.37) at −1.35 eV.", "The rest of the states lies in shells that aren't named, such as most elements' outer s, or in no orbital, as between the atoms. At the Fermi level it is so large that the named shells are a poor description. Most metals' empty p shells aren't projected on, so their neighbours' counts and shares take in part of that weight."]}, "run_times": {"this_property": ["Our DFT code, r²SCAN single point with density of states, 2 runs (9 atoms, 500 k-points, 2,916-point k-mesh for the density of states): 57 s to 1.9 min each on 16 vCPUs.", "Of these, the runs added for the analysis of the shells (methods run: r²SCAN) used 30 vCPU-minutes.", "Of these, the runs added for the analysis of the Fermi level (methods run: r²SCAN) used 15 vCPU-minutes.", "A calculation may also rest on runs that weren't added for it."]}}